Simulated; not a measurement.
{"material": "amorphous B₅₃Mg₄₇ oxynitride with 32% N", "nominal_atomic_percent": {"B": 25.35, "Mg": 22.48, "N": 16.69, "O": 35.47}, "how_its_cells_were_made": "The learned potential PET-MAD-S 1.6 cooled 6 melts of about 101 atoms (starting temperature 2600 to 3200 K) at 71 to 89 K/ps, with its pressure corrected to DFT's, to 45% of their starting temperature, and then to 300 K in a few ps. VASP, in r²SCAN+rVV10 without spin, then relaxed each glass's atoms and volume at 0 K. Springs kept the hot anions from pairing. So fast a quench leaves more disorder than a real glass has, and the composition may really crystallise or unmix.", "caution": "Some of these results are doubtful; see the notes after them.", "cell": "Number 1 of 6. One cell's values scatter about the glass's.", "atoms_in_the_cell": {"B": 25, "Mg": 23, "N": 17, "O": 35}, "structure": {"method": "A learned potential's quench, last relaxed in r²SCAN+rVV10 by our DFT code.", "cubic_cell_side_angstrom": 10.155, "positions_angstrom": {"B": [[8.86, 9.39, 7.23], [5.5, 4.63, 3.98], [8.72, 1.8, 3.96], [1.34, 3.91, 8.02], [6.04, 4.02, 8.81], [8.78, 7.5, 0.86], [1.28, 0.38, 9.84], [3.67, 4.23, 2.2], [9.56, 2.0, 9.77], [1.47, 4.07, 5.72], [8.66, 7.06, 8.48], [1.94, 6.45, 1.7], [4.79, 8.26, 5.05], [8.36, 9.91, 5.18], [6.65, 8.46, 0.5], [0.66, 0.86, 3.32], [4.65, 0.14, 3.35], [7.23, 2.42, 0.28], [4.96, 0.72, 5.67], [9.02, 4.71, 7.56], [5.04, 7.86, 9.93], [6.87, 8.21, 5.67], [9.08, 3.45, 1.51], [1.73, 8.19, 6.64], [9.35, 5.92, 2.85]], "Mg": [[4.4, 7.63, 2.33], [2.34, 6.46, 4.49], [4.49, 0.55, 0.42], [3.28, 2.4, 3.97], [1.96, 2.74, 0.24], [7.86, 4.63, 4.22], [2.01, 9.55, 1.9], [8.98, 9.85, 9.75], [1.1, 7.52, 9.42], [3.53, 5.46, 9.5], [6.36, 2.5, 2.64], [4.3, 9.09, 8.07], [8.7, 8.95, 2.9], [2.55, 9.98, 5.24], [10.08, 5.04, 0.12], [6.15, 5.3, 1.0], [3.76, 2.42, 7.7], [6.22, 5.91, 6.87], [9.75, 1.95, 7.24], [9.95, 6.74, 5.96], [6.24, 1.03, 8.57], [6.74, 2.9, 6.14], [0.93, 3.79, 2.98]], "N": [[7.98, 8.71, 0.96], [5.67, 7.89, 6.2], [10.04, 2.03, 3.61], [9.28, 4.69, 2.17], [8.43, 6.03, 7.46], [0.41, 1.21, 9.03], [4.68, 9.7, 4.71], [9.1, 6.77, 9.84], [5.81, 7.3, 0.91], [2.53, 3.82, 8.74], [9.05, 0.24, 6.34], [6.01, 4.68, 5.28], [8.17, 1.66, 9.51], [5.81, 9.11, 9.65], [10.06, 3.0, 0.57], [8.56, 8.49, 8.12], [7.97, 8.51, 5.0]], "O": [[9.33, 7.15, 2.15], [5.79, 2.98, 7.96], [1.2, 3.17, 6.79], [5.99, 1.79, 0.63], [7.9, 2.74, 1.57], [2.51, 7.68, 1.86], [1.64, 6.02, 0.41], [8.56, 3.58, 6.93], [2.73, 3.25, 2.02], [4.91, 1.48, 3.32], [6.37, 4.63, 2.86], [3.82, 1.52, 5.82], [3.91, 7.48, 9.27], [0.23, 9.89, 2.68], [6.12, 0.92, 6.32], [2.73, 9.07, 6.95], [2.36, 0.8, 0.47], [4.15, 7.33, 4.28], [7.73, 2.69, 4.31], [6.87, 3.88, 9.91], [4.31, 9.62, 2.22], [1.93, 3.53, 4.61], [1.73, 5.69, 2.8], [2.05, 0.78, 3.61], [9.27, 5.98, 4.22], [4.25, 0.81, 8.62], [8.19, 0.46, 4.01], [0.84, 9.26, 10.14], [1.02, 7.47, 7.52], [0.11, 4.59, 8.33], [1.41, 8.11, 5.27], [5.44, 5.24, 8.63], [4.18, 5.01, 1.21], [1.33, 5.4, 5.87], [4.17, 4.29, 3.54]]}}, "density": {"method": "The volume that VASP's r²SCAN+rVV10 gave after the learned potential's quench.", "known_error": "It was 4% from the measured density (root mean square) in 45 oxide glasses and dense films.", "g_per_cm3": 2.58}, "thermal_conductivity": {"method": "Calculated by the harmonic theory of Allen and Feldman, in r²SCAN+rVV10 without spin, by our plane-wave PAW DFT code. That relaxed the cell's atoms again at its volume, to 0.003 eV/Å, and found its force constants by perturbation theory, at 500 eV and Γ. They were interpolated to 4×4×4 wavevectors, with the long-ranged forces of the Born charges. A mode's diffusivity sums its couplings to the others by the heat flux, and we gave that sum's delta function a Gaussian's standard deviation of 1.6 meV, which is four spacings of the lower half of the modes. The modes have Bose–Einstein statistics, and the structure is frozen at every temperature. Anharmonicity, the long free paths of sound waves, any electrons' heat and a film's interfaces are left out.", "known_error": "It usually reads low, and it failed its check on films. For about 55 bulk oxide glasses at room temperature, it gave a median 0.8 of the measured value, and 0.65 to 1.1 for eight in ten. About a quarter of those were measured as diffusivities, which we multiplied by our own heat capacities. For 19 oxide and nitride films the median was 0.8 too, but that range was 0.5 to 1.6, and it predicted the changes between one laboratory's films no better than assuming none. In–Zn and In–Ga–Zn oxides read 0.45 to 0.75, and no oxide of Hf or Zr could be checked. Other temperatures are nearly unchecked, and the cold values can be much lower still, as Si₃N₄'s was at 100 K.", "at_300_k_w_per_m_k": 0.981, "along_x_y_and_z_at_300_k_w_per_m_k": [0.832, 1.1, 1.01], "by_temperature_w_per_m_k": {"100 K": 0.475, "150 K": 0.686, "200 K": 0.824, "250 K": 0.916, "300 K": 0.981, "400 K": 1.07, "500 K": 1.12, "600 K": 1.16}}, "dielectric_response": {"method": "Perturbation theory in r²SCAN+rVV10 by our DFT code, on a shifted 2×2×2 mesh, with the ions' part from the harmonic modes at Γ. One soft mode can dominate that part in a cell.", "known_error": "These weren't themselves checked against measurements. In 356 oxide cells both constants were a median 2% above those of a method in VASP, whose static constant erred by about 25% against measured oxides. That one was 1.6 to 1.8 times too high for five of nine films with much La or Zr, and only 0.4 to 0.6 of the four highest measured constants, those of Nb₂O₅, SrTa₂O₆, LaLuO₃ and a bismuth borate.", "electronic_dielectric_constant": 2.99, "static_dielectric_constant": 8.38, "mean_born_charges_e": {"B": 1.98, "Mg": 2.04, "N": -2.02, "O": -1.77}}, "notes_on_the_results": {"caution": ["In this cell, as last relaxed in r²SCAN+rVV10 by our DFT code, boron has only two neighbours within 2 Å at 2 of 25 sites. The learned potential's fast quench often leaves such atoms, which a real glass needn't have. In r²SCAN+rVV10, cells with them typically have a harmonic mode at 1,800 to 2,100 cm⁻¹, which cells without them lack."]}, "run_times": ["r²SCAN+rVV10 relaxation, perturbation theory with a field and Allen–Feldman sums in our DFT code (100 atoms): 380 s on 16 vCPUs (AMD EPYC)."]}